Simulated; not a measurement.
{"formula": "FeSe2", "space_group": "Pa-3", "property": "point defect", "of": {"defect": "Fe vacancy"}, "method": {"name": "HSE06 supercell at one k-point, with the atoms held where r²SCAN left them after a search in PBEsol, and corrected for its size", "program": "VASP 6.6.1, with our DFT code for the band gap and the permittivities, and pydefect 0.10.1 for the correction"}, "notes": ["Charges from +4 to −2 were calculated, in a supercell of 48 atoms whose images lie 10.0 Å apart. There, at one mean-value k-point, away from Γ, VASP relaxed 24 defect structures with PBEsol, and then, with r²SCAN, the best at each charge that the defect held. A relaxation stops, often at its first step in the second functional, once it is predicted to gain under 4 meV more in the first or 8 meV in the second, and that gain is counted. One that runs out of steps may have up to 50 meV left. The size correction (after Kumagai and Oba) uses a static permittivity of 21, from our DFT code's perturbation theory with r²SCAN. That functional gives this crystal a direct gap of only 0.47 eV, so the permittivity is a rough one, from a coarse k-mesh that avoids the points of high symmetry.", "Each charge's spin was chosen at a k-point that splits degenerate levels, and in PBEsol unless another came close there, so a higher one may be the true one.", "HSE06 may make the gap of a non-magnetic compound of Fe far too wide, as it does pyrite's by over 1 eV, so levels may lie nearer one edge or both than is given.", "The remaining notes are on the crystal's structure and ground state.", "A real form can lie above another if it is made at high pressure or temperature. DFT can also misrank two forms, as r²SCAN puts rutile above anatase, and hcp Co above bcc."], "caution": "Some of these results are doubtful; see the notes after them.", "structure": {"cell": {"a": 5.771}, "sites": [["Fe", "4a", 0, 0, 0], ["Se", "8c", 0.3775, 0.3775, 0.3775]], "relaxed_in": "r²SCAN", "starting_structure": "a calculated one from the Materials Project"}, "values": {"host_band_gap_eV": 1.58}, "ground_state": {"method": "r²SCAN", "program": "our DFT code", "energy_above_hull_meV_per_atom": 52, "magnetic_order": "none"}, "notes_on_the_results": {"notes": ["VASP then ran HSE06 on seven of the defect's structures and on the perfect cell, with the atoms held. Those are the states that were stable in r²SCAN or might become so, and the hybrid hasn't tested any other charge. The valence-band top is the perfect cell's highest level, moved by r²SCAN's step from its k-point to the true top, and the gap of 1.6 eV is HSE06's by our DFT code.", "As the Fermi level rises through the gap, the defect's charge seems to go from +4 to +3, then +2, then +1, then 0, then −1. (+4/+3) isn't settled, and came out 1.07 eV above the valence-band top and 0.52 eV below the conduction-band bottom. (+3/+2) isn't settled, and came out 1.07 eV above the valence-band top and 0.51 eV below the conduction-band bottom. (+2/+1) isn't settled, and came out 1.31 eV above the valence-band top and 0.27 eV below the conduction-band bottom. (+1/0) isn't settled, and came out 1.44 eV above the valence-band top and 0.14 eV below the conduction-band bottom. (0/−1) isn't settled, and came out 1.51 eV above the valence-band top and 0.07 eV below the conduction-band bottom.", "Counting from the valence-band top, the study from r²SCAN's energies, in the same gap, has (+4/+3) at 0.80 eV; (+3/+2) at 1.05 eV; (+2/+1) at 1.17 eV; (+1/0) at 1.32 eV; (0/−1) at 1.44 eV; (−1/−2) at 1.52 eV.", "At a charge of 0, with two unpaired electrons and 76% of the atoms' spin on two Fe, its 6 nearest Se (at first 2.40 Å away) move about 0.05 Å outwards. At a charge of −1, with one unpaired electron and 69% of the atoms' spin on one Fe, its 6 nearest Se (at first 2.40 Å away) move about 0.05 Å outwards. At a charge of +1, with three unpaired electrons and 74% of the atoms' spin on three Fe, its 6 nearest Se (at first 2.40 Å away) move about 0.05 Å outwards. At a charge of +2, with four unpaired electrons and 74% of the atoms' spin on four Fe, its 6 nearest Se (at first 2.40 Å away) move about 0.05 Å outwards. At a charge of +3, with one unpaired electron and 83% of the atoms' spin on five Fe, its 6 nearest Se (at first 2.40 Å away) move about 0.05 Å outwards.", "At a charge of +4, HSE06 leaves a force of 0.8 eV/Å, net of any in the perfect cell, on an atom, so that state might gain up to some tenths of an eV by relaxing.", "At a charge of +4, +3, +2 and +1 the host's own atoms have taken moments in the hybrid, which the runs without spin lack. That can make it far too stable, so these levels and energies can't be trusted.", "The study in r²SCAN has these doubts, which the hybrid hasn't tested. Two or more of the vacancy's holes can bond the anions around it in many ways, and the search began from few of those. In our tests on cations' vacancies a wider one lowered some states by over 1 eV, and changed the stable charges of 25 of 38, mostly by adding a positive one low in the gap. So at the charges that hold that many holes the energy may be too high, and a stable charge or a level may be missing or wrong.", "The remaining notes are on the crystal's structure and ground state.", "Another structure of this formula, a measured one (COD 9017436) in space group Pnnm, lies 31 meV per atom below the crystal.", "In r²SCAN, a gap as narrow as this crystal's is often half the real one, or less."], "on_the_method": {"known_error": "This sort of defect wasn't checked systematically, but donors' levels deeper than 0.1 eV were 0.3 eV from measured ones on average, and anion vacancies' 0.5 eV."}}, "run_times": {"this_property": ["Our DFT code, r²SCAN single point (12 atoms, 54 k-points): 8 s on 4 vCPUs (Intel Xeon).", "Our DFT code, HSE06 single point with band energies (12 atoms, 5×5×5 k-mesh, bands at 1 k-point): 2.2 min on 16 vCPUs (Intel Xeon).", "Our DFT code, r²SCAN single point with band energies (12 atoms, 5×5×5 k-mesh, bands at 4 k-points): 4 s on 4 vCPUs (AMD EPYC).", "Our DFT code, r²SCAN DFPT permittivity and Born charges with their ground state (12 atoms, 54 k-points): 4.0 min on 4 vCPUs (AMD EPYC).", "Our DFT code, r²SCAN DFPT Γ-point phonons with their ground state (12 atoms, 54 k-points): 12 min on 16 vCPUs (Intel Xeon).", "pydefect, finite-size charge corrections, 33 runs: 1 to 4 s each on 4 vCPUs, summing to 59 s.", "Its runs, timed or not, include those on the perfect crystal, and the semilocal search for the defect's structures."]}}